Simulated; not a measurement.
{"material": "amorphous Ti₀.₇Hf₀.₃O₂ on Ge", "family": "amorphous insulators on silicon, germanium and other cubic channels", "design": {"channel": "Ge", "host": "Ti", "guest": "Hf", "share": 0.3, "nitrogen": 0}, "what": "one periodic stack of amorphous Ti₀.₇Hf₀.₃O₂ and Ge(001), with two interfaces", "formula": "Hf13Ti30Ge88O102", "method": "A stack is periodic, with two abrupt interfaces on Ge(001), and has no native oxide, interlayer, hydrogen or fixed charge. The insulator has just enough extra anions to take the electrons of the faces' cut bonds. The insulator was melted and quenched between the faces by the learned potential PET-MAD, with every mass set to 25 u, under restraints that keep the channel whole, its back bonds free of anions, the anions apart and the film unpolarised. Then r²SCAN relaxed it for up to about eight steps at one k-point, with the channel's inner planes held, and lined up the two sides by the potentials at their atoms. The insulator's edges are medians over 6 cells of the glass alone, which PET-MAD quenched and r²SCAN relaxed. They are from PBE0 with 1/ε∞ of exact exchange, in one snapshot of PET-MAD's zero-point and 300 K vibrations. The channel's edges are HSE06's at r²SCAN's lattice, with the valence edge raised as spin–orbit coupling raises r²SCAN's. The code is our DFT code, but for the channel's lattice and spin–orbit shift and the glass's ε∞, which are VASP's.", "check_against_measurements": {"summary": "This method failed its check, against internal photoemission from one group on 12 channels and photoemission from seven groups on silicon. Between channels, a change in the insulator's conduction edge over the channel's valence edge was 0.68 eV off (root mean square), where 0.5 was allowed and predicting no change gives 0.70. A change of insulator was 0.69 eV off for electrons, against 0.64, and 0.87 for holes, against 0.92. Without silica, both were about twice as far off as predicting no change. Against internal photoemission, the conduction edges of insulators other than silica lay 0.5 eV too low on silicon, on average, and 0.5 eV too high on germanium. Barriers for holes were 0.7 eV too high on average, and Al₂O₃'s and HfO₂'s on silicon 0.9 to 2.3 eV too high. Nine of the alloy channels weren't compared, SiGe among them. The channel's gap, which the barrier for electrons subtracts, is unchecked, as are the density, the permittivity and the bonds.", "properties": {}}, "caveats": ["The potential feels no long-range field, and it sets where the ions near the interface end up, and so the interface's dipole. Melting eight pairs again in r²SCAN moved their mean barriers by up to 0.7 eV, and the standard errors leave that out.", "A stack has a gap if r²SCAN gives it over 0.3 eV at its one k-point. The others are averaged in, and the mean is unsound if they are the majority.", "By our own rule, a cell is partly crystallised if its cations' strongest Bragg peak is over half a perfect crystal's. Glassy ones have 0.15 to 0.4 of it, and some lie between.", "The hybrid's gaps of these glasses can miss those of real films by about 2 eV either way. Silica's is 9.9 eV against a measured 8.9 (Afanas'ev and Stesmans, 2000)."], "this_stack": {"electron_barrier_ev": 1.4, "hole_barrier_ev": 2.9, "r2scan_gap_at_one_k_point_ev": 0.698}, "mean_of_all_stacks": {"electron_barrier_ev": 1.315, "hole_barrier_ev": 2.983, "percent_with_a_gap": 90.0}, "partly_crystallised": false, "strongest_bragg_peak_of_the_cations": 0.214, "mean_atom_of_the_channel_faces": {"bonds_to_insulator_anions": 2.125, "bonds_to_insulator_cations": 0.0, "bonds_along_the_face": 0.0, "share_with_under_four_bonds": 0.0}, "largest_force_left_ev_angstrom": 0.119, "quench_ps": 14.4, "structure_from_learned_potential": {"lattice_angstrom": [[11.361, 0.0, 0.0], [0.0, 11.361, 0.0], [0.0, 0.0, 32.298]], "sites_fractional": [["Ge", 0.0046, 0.0016, 0.4349], ["Ge", 0.2633, 0.2698, 0.4401], ["Ge", 0.9571, 0.4808, 0.4445], ["Ge", 0.2798, 0.7679, 0.4392], ["Ge", 0.4661, 0.999, 0.4476], ["Ge", 0.7652, 0.2526, 0.4545], ["Ge", 0.5004, 0.4797, 0.4256], ["Ge", 0.7978, 0.7948, 0.4498], ["Ge", 0.1147, 0.3843, 0.4002], ["Ge", 0.3695, 0.1269, 0.3948], ["Ge", 0.1307, 0.8704, 0.3952], ["Ge", 0.3793, 0.629, 0.3929], ["Ge", 0.6447, 0.3562, 0.392], ["Ge", 0.8688, 0.1322, 0.3972], ["Ge", 0.6297, 0.8894, 0.4065], ["Ge", 0.8673, 0.6319, 0.3994], ["Ge", 0.0006, 0.252, 0.3538], ["Ge", 0.2487, 0.9992, 0.3515], ["Ge", 0.0005, 0.7465, 0.3534], ["Ge", 0.2465, 0.502, 0.3532], ["Ge", 0.501, 0.2476, 0.3511], ["Ge", 0.7475, 0.0025, 0.3544], ["Ge", 0.5109, 0.7586, 0.3546], ["Ge", 0.7499, 0.5038, 0.3519], ["Ge", 0.125, 0.125, 0.3078], ["Ge", 0.375, 0.375, 0.3078], ["Ge", 0.125, 0.625, 0.3078], ["Ge", 0.375, 0.875, 0.3078], ["Ge", 0.625, 0.125, 0.3078], ["Ge", 0.875, 0.375, 0.3078], ["Ge", 0.625, 0.625, 0.3078], ["Ge", 0.875, 0.875, 0.3078], ["Ge", 0.0, 0.0, 0.2638], ["Ge", 0.25, 0.25, 0.2638], ["Ge", 0.0, 0.5, 0.2638], ["Ge", 0.25, 0.75, 0.2638], ["Ge", 0.5, 0.0, 0.2638], ["Ge", 0.75, 0.25, 0.2638], ["Ge", 0.5, 0.5, 0.2638], ["Ge", 0.75, 0.75, 0.2638], ["Ge", 0.125, 0.375, 0.2198], ["Ge", 0.375, 0.125, 0.2198], ["Ge", 0.125, 0.875, 0.2198], ["Ge", 0.375, 0.625, 0.2198], ["Ge", 0.625, 0.375, 0.2198], ["Ge", 0.875, 0.125, 0.2198], ["Ge", 0.625, 0.875, 0.2198], ["Ge", 0.875, 0.625, 0.2198], ["Ge", 0.0, 0.25, 0.1759], ["Ge", 0.25, 0.0, 0.1759], ["Ge", 0.0, 0.75, 0.1759], ["Ge", 0.25, 0.5, 0.1759], ["Ge", 0.5, 0.25, 0.1759], ["Ge", 0.75, 0.0, 0.1759], ["Ge", 0.5, 0.75, 0.1759], ["Ge", 0.75, 0.5, 0.1759], ["Ge", 0.125, 0.125, 0.1319], ["Ge", 0.375, 0.375, 0.1319], ["Ge", 0.125, 0.625, 0.1319], ["Ge", 0.375, 0.875, 0.1319], ["Ge", 0.625, 0.125, 0.1319], ["Ge", 0.875, 0.375, 0.1319], ["Ge", 0.625, 0.625, 0.1319], ["Ge", 0.875, 0.875, 0.1319], ["Ge", 0.0083, 0.993, 0.0902], ["Ge", 0.2479, 0.2503, 0.0882], ["Ge", 0.0012, 0.4987, 0.085], ["Ge", 0.2527, 0.7443, 0.0857], ["Ge", 0.5007, 0.9987, 0.0867], ["Ge", 0.7528, 0.2486, 0.0867], ["Ge", 0.5042, 0.4962, 0.0866], ["Ge", 0.7473, 0.752, 0.0872], ["Ge", 0.1317, 0.3732, 0.041], ["Ge", 0.3686, 0.1209, 0.0455], ["Ge", 0.1269, 0.8723, 0.0435], ["Ge", 0.379, 0.6191, 0.0414], ["Ge", 0.6277, 0.3697, 0.0412], ["Ge", 0.8921, 0.123, 0.0489], ["Ge", 0.626, 0.8786, 0.0409], ["Ge", 0.8661, 0.6223, 0.0432], ["Ge", 0.0279, 0.2214, 0.001], ["Ge", 0.2348, 0.011, 0.9988], ["Ge", 0.9785, 0.7658, 0.0025], ["Ge", 0.2829, 0.468, 0.9967], ["Ge", 0.481, 0.2533, 0.0022], ["Ge", 0.7797, 0.9966, 0.0035], ["Ge", 0.5151, 0.7333, 0.9973], ["Ge", 0.7263, 0.5177, 0.9964], ["O", 0.8076, 0.5374, 0.6291], ["Hf", 0.8721, 0.1754, 0.9123], ["Ti", 0.9155, 0.9618, 0.855], ["O", 0.2258, 0.5219, 0.95], ["Hf", 0.9601, 0.4523, 0.6458], ["Ti", 0.4241, 0.9896, 0.8344], ["Ti", 0.8991, 0.8492, 0.5361], ["O", 0.0027, 0.5556, 0.4889], ["O", 0.8939, 0.6419, 0.8523], ["O", 0.58, 0.5566, 0.4648], ["O", 0.8373, 0.9013, 0.8049], ["O", 0.4521, 0.7715, 0.9488], ["Ti", 0.5766, 0.5591, 0.5207], ["O", 0.1062, 0.0886, 0.4625], ["O", 0.1854, 0.1982, 0.5784], ["O", 0.1003, 0.3435, 0.6289], ["Hf", 0.4688, 0.272, 0.5016], ["O", 0.7648, 0.1775, 0.5764], ["Ti", 0.8157, 0.5528, 0.8973], ["O", 0.1194, 0.7422, 0.7064], ["O", 0.963, 0.4563, 0.81], ["Ti", 0.2393, 0.7901, 0.8408], ["Ti", 0.6123, 0.4044, 0.6928], ["Ti", 0.3873, 0.3093, 0.8272], ["O", 0.7701, 0.0987, 0.9619], ["O", 0.8796, 0.3009, 0.8694], ["Hf", 0.224, 0.1896, 0.6414], ["Ti", 0.9959, 0.6205, 0.8125], ["Ti", 0.7988, 0.8474, 0.9232], ["O", 0.6587, 0.9053, 0.9439], ["O", 0.0353, 0.7014, 0.9583], ["O", 0.445, 0.2253, 0.562], ["O", 0.3416, 0.1601, 0.8451], ["O", 0.9601, 0.4593, 0.5778], ["O", 0.091, 0.7752, 0.8154], ["O", 0.9217, 0.8926, 0.4658], ["Ti", 0.832, 0.8523, 0.6309], ["O", 0.3526, 0.066, 0.6155], ["O", 0.219, 0.8308, 0.6409], ["O", 0.6492, 0.2716, 0.7222], ["O", 0.2734, 0.2307, 0.4935], ["O", 0.8771, 0.1637, 0.7281], ["Ti", 0.9098, 0.1516, 0.6728], ["Ti", 0.6195, 0.9806, 0.6793], ["O", 0.938, 0.6949, 0.7637], ["O", 0.2046, 0.486, 0.6996], ["O", 0.0015, 0.8669, 0.6312], ["O", 0.4042, 0.8331, 0.8561], ["O", 0.7484, 0.2219, 0.8039], ["Ti", 0.0116, 0.8813, 0.7725], ["O", 0.9522, 0.9158, 0.7225], ["O", 0.5974, 0.3774, 0.6374], ["Ti", 0.688, 0.0525, 0.6], ["Ti", 0.3967, 0.6908, 0.5818], ["Hf", 0.461, 0.3843, 0.6017], ["O", 0.9593, 0.2616, 0.9551], ["O", 0.98, 0.4968, 0.9058], ["O", 0.4739, 0.0883, 0.4936], ["O", 0.6038, 0.1057, 0.648], ["O", 0.3978, 0.3731, 0.4519], ["Ti", 0.3583, 0.9239, 0.645], ["Hf", 0.1347, 0.6102, 0.5238], ["O", 0.2855, 0.9476, 0.9526], ["Ti", 0.0105, 0.3955, 0.8577], ["O", 0.6133, 0.62, 0.984], ["Ti", 0.8763, 0.1205, 0.5405], ["O", 0.8733, 0.8752, 0.9789], ["O", 0.3748, 0.8766, 0.4609], ["O", 0.0309, 0.7454, 0.5493], ["O", 0.8176, 0.7573, 0.6735], ["Hf", 0.2684, 0.0745, 0.7438], ["O", 0.2793, 0.2295, 0.7069], ["O", 0.7786, 0.4772, 0.9483], ["O", 0.0624, 0.1092, 0.6643], ["O", 0.1313, 0.5566, 0.8531], ["O", 0.941, 0.8478, 0.8902], ["O", 0.4285, 0.8303, 0.6064], ["O", 0.4916, 0.4276, 0.5362], ["O", 0.8368, 0.7485, 0.5848], ["O", 0.1747, 0.1657, 0.7818], ["O", 0.0041, 0.9963, 0.5345], ["O", 0.2283, 0.7542, 0.8967], ["O", 0.1287, 0.114, 0.9812], ["O", 0.8589, 0.3744, 0.465], ["O", 0.8121, 0.9625, 0.5662], ["O", 0.461, 0.434, 0.7072], ["Ti", 0.098, 0.5948, 0.7207], ["O", 0.1579, 0.9354, 0.7485], ["Hf", 0.1197, 0.6112, 0.9159], ["O", 0.8796, 0.2996, 0.657], ["O", 0.3167, 0.6669, 0.8128], ["O", 0.668, 0.8939, 0.6336], ["Ti", 0.6995, 0.3116, 0.8493], ["O", 0.582, 0.9481, 0.8193], ["O", 0.2357, 0.687, 0.5724], ["O", 0.6291, 0.2816, 0.48], ["O", 0.0021, 0.23, 0.5382], ["O", 0.2838, 0.0022, 0.5374], ["O", 0.7625, 0.699, 0.9161], ["O", 0.3847, 0.3595, 0.9792], ["Hf", 0.1002, 0.911, 0.6853], ["O", 0.4321, 0.5569, 0.6076], ["Ti", 0.0885, 0.3436, 0.5709], ["O", 0.0544, 0.6191, 0.6282], ["O", 0.8247, 0.0305, 0.6488], ["Ti", 0.4178, 0.0628, 0.5603], ["O", 0.6906, 0.7623, 0.754], ["O", 0.243, 0.9583, 0.8414], ["O", 0.1804, 0.4474, 0.5438], ["O", 0.487, 0.6831, 0.5354], ["Ti", 0.2565, 0.525, 0.8142], ["O", 0.6775, 0.0137, 0.7374], ["O", 0.399, 0.0251, 0.7789], ["O", 0.7162, 0.5428, 0.5467], ["Hf", 0.8053, 0.6577, 0.7224], ["O", 0.5299, 0.1576, 0.9638], ["O", 0.3374, 0.3215, 0.6361], ["O", 0.5654, 0.0095, 0.5675], ["O", 0.0012, 0.089, 0.882], ["O", 0.4719, 0.9255, 0.6859], ["O", 0.6896, 0.2113, 0.8948], ["O", 0.7881, 0.7667, 0.504], ["Ti", 0.8396, 0.5782, 0.579], ["Ti", 0.6903, 0.8987, 0.7817], ["Ti", 0.7358, 0.1716, 0.7516], ["Ti", 0.3715, 0.8637, 0.9146], ["O", 0.5442, 0.3099, 0.8322], ["O", 0.1257, 0.29, 0.8552], ["O", 0.952, 0.5381, 0.7018], ["O", 0.7009, 0.5231, 0.7127], ["O", 0.7825, 0.004, 0.8872], ["O", 0.7205, 0.4671, 0.864], ["O", 0.4643, 0.003, 0.8964], ["O", 0.337, 0.4336, 0.8546], ["O", 0.814, 0.1378, 0.4904], ["O", 0.0247, 0.0048, 0.8111], ["O", 0.1378, 0.5606, 0.7739], ["O", 0.3225, 0.3906, 0.7777], ["Hf", 0.1483, 0.104, 0.5236], ["Ti", 0.1053, 0.7479, 0.6072], ["Hf", 0.6135, 0.0653, 0.9219], ["O", 0.2283, 0.6832, 0.4808], ["Ti", 0.3146, 0.3851, 0.7185], ["Hf", 0.1522, 0.1191, 0.8389], ["O", 0.2517, 0.0182, 0.6817]]}, "structure_after_r2scan": {"lattice_angstrom": [[11.361, 0.0, 0.0], [0.0, 11.361, 0.0], [0.0, 0.0, 32.298]], "sites_fractional": [["Ge", 0.0067, 0.9942, 0.4338], ["Ge", 0.2674, 0.2656, 0.4385], ["Ge", 0.9603, 0.4766, 0.443], ["Ge", 0.2812, 0.7607, 0.438], ["Ge", 0.4663, 0.9919, 0.4457], ["Ge", 0.7695, 0.2479, 0.4509], ["Ge", 0.5019, 0.4763, 0.4248], ["Ge", 0.7998, 0.7881, 0.4485], ["Ge", 0.1172, 0.3802, 0.4003], ["Ge", 0.3722, 0.1234, 0.3941], ["Ge", 0.1324, 0.8648, 0.3948], ["Ge", 0.381, 0.6245, 0.3922], ["Ge", 0.6467, 0.3549, 0.3919], ["Ge", 0.8725, 0.1254, 0.3972], ["Ge", 0.6325, 0.8866, 0.4067], ["Ge", 0.8697, 0.6276, 0.3988], ["Ge", 0.0005, 0.25, 0.3533], ["Ge", 0.2481, 0.9974, 0.3509], ["Ge", 0.9999, 0.7451, 0.3524], ["Ge", 0.2459, 0.4998, 0.3524], ["Ge", 0.5018, 0.2483, 0.3505], ["Ge", 0.7478, 0.0011, 0.3536], ["Ge", 0.511, 0.7572, 0.354], ["Ge", 0.7485, 0.5028, 0.351], ["Ge", 0.125, 0.125, 0.3078], ["Ge", 0.375, 0.375, 0.3078], ["Ge", 0.125, 0.625, 0.3078], ["Ge", 0.375, 0.875, 0.3078], ["Ge", 0.625, 0.125, 0.3078], ["Ge", 0.875, 0.375, 0.3078], ["Ge", 0.625, 0.625, 0.3078], ["Ge", 0.875, 0.875, 0.3078], ["Ge", 0.0, 0.0, 0.2638], ["Ge", 0.25, 0.25, 0.2638], ["Ge", 0.0, 0.5, 0.2638], ["Ge", 0.25, 0.75, 0.2638], ["Ge", 0.5, 0.0, 0.2638], ["Ge", 0.75, 0.25, 0.2638], ["Ge", 0.5, 0.5, 0.2638], ["Ge", 0.75, 0.75, 0.2638], ["Ge", 0.125, 0.375, 0.2198], ["Ge", 0.375, 0.125, 0.2198], ["Ge", 0.125, 0.875, 0.2198], ["Ge", 0.375, 0.625, 0.2198], ["Ge", 0.625, 0.375, 0.2198], ["Ge", 0.875, 0.125, 0.2198], ["Ge", 0.625, 0.875, 0.2198], ["Ge", 0.875, 0.625, 0.2198], ["Ge", 0.0, 0.25, 0.1759], ["Ge", 0.25, 0.0, 0.1759], ["Ge", 0.0, 0.75, 0.1759], ["Ge", 0.25, 0.5, 0.1759], ["Ge", 0.5, 0.25, 0.1759], ["Ge", 0.75, 0.0, 0.1759], ["Ge", 0.5, 0.75, 0.1759], ["Ge", 0.75, 0.5, 0.1759], ["Ge", 0.125, 0.125, 0.1319], ["Ge", 0.375, 0.375, 0.1319], ["Ge", 0.125, 0.625, 0.1319], ["Ge", 0.375, 0.875, 0.1319], ["Ge", 0.625, 0.125, 0.1319], ["Ge", 0.875, 0.375, 0.1319], ["Ge", 0.625, 0.625, 0.1319], ["Ge", 0.875, 0.875, 0.1319], ["Ge", 0.0021, 0.9989, 0.0894], ["Ge", 0.2486, 0.2503, 0.0888], ["Ge", 0.999, 0.5016, 0.0858], ["Ge", 0.2501, 0.7473, 0.0863], ["Ge", 0.4985, 0.0002, 0.0875], ["Ge", 0.7513, 0.2497, 0.0865], ["Ge", 0.5023, 0.4994, 0.0866], ["Ge", 0.7467, 0.7516, 0.0875], ["Ge", 0.1307, 0.3757, 0.043], ["Ge", 0.3696, 0.1235, 0.0448], ["Ge", 0.1252, 0.8781, 0.0437], ["Ge", 0.3761, 0.623, 0.0415], ["Ge", 0.6268, 0.3742, 0.0409], ["Ge", 0.88, 0.1205, 0.0452], ["Ge", 0.6243, 0.8802, 0.0423], ["Ge", 0.8657, 0.6246, 0.0418], ["Ge", 0.0263, 0.226, 0.0038], ["Ge", 0.2304, 0.0182, 0.9988], ["Ge", 0.9773, 0.7728, 0.0033], ["Ge", 0.2804, 0.4702, 0.9985], ["Ge", 0.4806, 0.259, 0.0022], ["Ge", 0.7673, 0.9911, 0.9972], ["Ge", 0.5147, 0.737, 0.9986], ["Ge", 0.7228, 0.5219, 0.9952], ["O", 0.8157, 0.5322, 0.6274], ["Hf", 0.8724, 0.2096, 0.9157], ["Ti", 0.8982, 0.9724, 0.8548], ["O", 0.2229, 0.5279, 0.952], ["Hf", 0.9695, 0.4521, 0.6445], ["Ti", 0.4187, 0.9973, 0.8338], ["Ti", 0.902, 0.8448, 0.534], ["O", 0.0073, 0.5502, 0.4877], ["O", 0.8877, 0.6402, 0.8501], ["O", 0.5779, 0.5526, 0.4653], ["O", 0.8323, 0.9075, 0.8024], ["O", 0.4532, 0.7843, 0.9498], ["Ti", 0.5774, 0.5518, 0.5207], ["O", 0.1064, 0.0826, 0.4617], ["O", 0.19, 0.1923, 0.5772], ["O", 0.1099, 0.3411, 0.6274], ["Hf", 0.4734, 0.2633, 0.4993], ["O", 0.7618, 0.1704, 0.5744], ["Ti", 0.8083, 0.5514, 0.8953], ["O", 0.1236, 0.7462, 0.7073], ["O", 0.9701, 0.4603, 0.8085], ["Ti", 0.2355, 0.7986, 0.8416], ["Ti", 0.6111, 0.4028, 0.6922], ["Ti", 0.3844, 0.3126, 0.8273], ["O", 0.7806, 0.1077, 0.9571], ["O", 0.8697, 0.3388, 0.8733], ["Hf", 0.2297, 0.1825, 0.6394], ["Ti", 0.9946, 0.6272, 0.8112], ["Ti", 0.7963, 0.8489, 0.9213], ["O", 0.6668, 0.9235, 0.9529], ["O", 0.0386, 0.7136, 0.9587], ["O", 0.4533, 0.2135, 0.5601], ["O", 0.3334, 0.1679, 0.8461], ["O", 0.9713, 0.4621, 0.5765], ["O", 0.0879, 0.7809, 0.8139], ["O", 0.9218, 0.888, 0.4656], ["Ti", 0.8352, 0.8485, 0.629], ["O", 0.3551, 0.0543, 0.6133], ["O", 0.2174, 0.8336, 0.6398], ["O", 0.6539, 0.2703, 0.721], ["O", 0.2754, 0.2233, 0.4918], ["O", 0.8818, 0.1643, 0.7266], ["Ti", 0.9129, 0.1496, 0.6707], ["Ti", 0.6221, 0.9829, 0.6795], ["O", 0.9347, 0.6959, 0.7625], ["O", 0.2047, 0.4902, 0.6985], ["O", 0.0025, 0.8645, 0.6307], ["O", 0.3986, 0.8426, 0.8552], ["O", 0.7579, 0.2345, 0.8033], ["Ti", 0.0034, 0.8883, 0.7723], ["O", 0.9486, 0.9131, 0.721], ["O", 0.6054, 0.3734, 0.6372], ["Ti", 0.688, 0.0454, 0.5984], ["Ti", 0.3987, 0.6776, 0.5838], ["Hf", 0.4713, 0.3707, 0.6], ["O", 0.9663, 0.2852, 0.9583], ["O", 0.9778, 0.5144, 0.9077], ["O", 0.4751, 0.0782, 0.4927], ["O", 0.6059, 0.104, 0.6458], ["O", 0.4011, 0.3668, 0.4508], ["Ti", 0.3623, 0.9195, 0.6452], ["Hf", 0.1376, 0.6044, 0.523], ["O", 0.2826, 0.9593, 0.9514], ["Ti", 0.0128, 0.4132, 0.8586], ["O", 0.6122, 0.626, 0.9826], ["Ti", 0.8778, 0.1153, 0.5393], ["O", 0.8729, 0.8757, 0.9775], ["O", 0.3755, 0.8704, 0.4593], ["O", 0.0339, 0.7404, 0.5484], ["O", 0.8217, 0.7499, 0.6709], ["Hf", 0.2594, 0.0843, 0.7438], ["O", 0.2697, 0.2358, 0.7061], ["O", 0.7679, 0.4765, 0.946], ["O", 0.0652, 0.1037, 0.6629], ["O", 0.1295, 0.5621, 0.8539], ["O", 0.936, 0.8589, 0.8897], ["O", 0.4333, 0.8093, 0.6128], ["O", 0.4968, 0.4168, 0.535], ["O", 0.8403, 0.743, 0.5837], ["O", 0.1667, 0.1754, 0.7828], ["O", 0.0059, 0.9907, 0.5339], ["O", 0.2259, 0.763, 0.897], ["O", 0.1247, 0.121, 0.9812], ["O", 0.8615, 0.3706, 0.4633], ["O", 0.811, 0.9549, 0.5643], ["O", 0.4583, 0.4283, 0.7064], ["Ti", 0.0982, 0.5982, 0.7202], ["O", 0.1478, 0.9478, 0.7484], ["Hf", 0.1203, 0.6196, 0.9179], ["O", 0.8896, 0.2977, 0.6542], ["O", 0.3148, 0.673, 0.8145], ["O", 0.6724, 0.8929, 0.6351], ["Ti", 0.6973, 0.3217, 0.8475], ["O", 0.5718, 0.9497, 0.8151], ["O", 0.2383, 0.6809, 0.5726], ["O", 0.632, 0.2685, 0.4777], ["O", 0.0048, 0.225, 0.5384], ["O", 0.2826, 0.9939, 0.5363], ["O", 0.758, 0.7015, 0.9141], ["O", 0.3816, 0.3633, 0.9797], ["Hf", 0.101, 0.9126, 0.6847], ["O", 0.4309, 0.5401, 0.6075], ["Ti", 0.0958, 0.3387, 0.5696], ["O", 0.063, 0.6181, 0.6297], ["O", 0.8307, 0.0311, 0.6449], ["Ti", 0.4211, 0.053, 0.5567], ["O", 0.6888, 0.7672, 0.7498], ["O", 0.2361, 0.967, 0.8417], ["O", 0.1874, 0.4409, 0.5419], ["O", 0.4888, 0.6749, 0.5375], ["Ti", 0.2551, 0.5317, 0.815], ["O", 0.6805, 0.0203, 0.7372], ["O", 0.3898, 0.04, 0.7788], ["O", 0.7189, 0.5348, 0.546], ["Hf", 0.8045, 0.657, 0.7205], ["O", 0.5349, 0.1687, 0.9624], ["O", 0.3504, 0.3042, 0.6339], ["O", 0.5634, 0.9924, 0.5677], ["O", 0.9722, 0.1038, 0.8816], ["O", 0.4763, 0.9294, 0.6866], ["O", 0.6932, 0.2143, 0.8916], ["O", 0.7925, 0.7576, 0.5028], ["Ti", 0.844, 0.5734, 0.577], ["Ti", 0.6848, 0.9006, 0.7793], ["Ti", 0.7434, 0.1762, 0.7514], ["Ti", 0.3704, 0.8735, 0.9153], ["O", 0.542, 0.3086, 0.8302], ["O", 0.114, 0.2934, 0.859], ["O", 0.9539, 0.5381, 0.7008], ["O", 0.6989, 0.5227, 0.7115], ["O", 0.7515, 0.9773, 0.8825], ["O", 0.7021, 0.4798, 0.8608], ["O", 0.4681, 0.0075, 0.8955], ["O", 0.3352, 0.4378, 0.8546], ["O", 0.8205, 0.1349, 0.4895], ["O", 0.0151, 0.0123, 0.8126], ["O", 0.1395, 0.567, 0.7737], ["O", 0.3195, 0.3944, 0.7781], ["Hf", 0.1501, 0.0983, 0.5222], ["Ti", 0.1085, 0.7462, 0.6064], ["Hf", 0.6164, 0.0733, 0.9208], ["O", 0.2321, 0.6769, 0.4806], ["Ti", 0.3106, 0.3879, 0.7195], ["Hf", 0.1423, 0.1266, 0.8389], ["O", 0.2567, 0.017, 0.6823]]}, "definitions": "The barrier for holes is the channel's valence edge less the insulator's, and that for electrons is the insulator's conduction edge less the channel's. By our own rule, the glass's valence edge passes over one filled level for every 20 anions, which in oxides usually puts it 0.2 to 0.7 eV under the highest, and with nitrogen can put it further. Its conduction edge passes over up to as many empty levels that are spread over fewer than ten atoms.", "run_times": ["r²SCAN and HSE06 on the channel's crystal in our DFT code (8 atoms): 44 s on 16 vCPUs (Intel Xeon).", "melt, quench and vibrations of the glass with PET-MAD, 6 runs (102 atoms): 1,561 to 2,541 s each on 4 vCPUs (AMD EPYC).", "r²SCAN relaxation of the glass in our DFT code, 6 runs (102 atoms): 176 to 588 s each on 16 vCPUs (AMD EPYC).", "levels of the glass in our DFT code, once with HSE06 and twice with dielectric-dependent PBE0, 6 runs (102 atoms): 340 to 670 s each on 16 vCPUs (AMD EPYC).", "melt and quench of the insulator on the channel with PET-MAD, 10 runs (233 atoms): 431 to 1,116 s each on 16 vCPUs (AMD EPYC, Intel Xeon).", "r²SCAN relaxation of the stack in our DFT code, 10 runs (233 atoms): 306 to 516 s each on 16 vCPUs (AMD EPYC, Intel Xeon)."]}